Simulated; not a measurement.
{"formula": "Cs4HBr2Cl", "space_group": "P2/m", "property": "relaxed structure and formation energy", "method": {"name": "r²SCAN+rVV10", "program": "dft"}, "notes": ["A learned potential took the relaxation's first steps, and DFT finished it. No distortion of lower symmetry was looked for, except any that an order of spins or orbitals brings, so the crystal may be unstable against one.", "The hull is built from a list of measured and predicted phases of these elements, in the same method. Most of those were relaxed by a learned potential and then loosely by DFT, which in a few left the potential's cell as it was.", "A label such as Cs1 counts that element's sites, in the structure's order.", "The formation energy is relative to bcc Cs, H₂ molecules, solid Br₂ and Cl₂ molecules.", "Our list of phases has no other structure of this formula, so none was compared.", "The gap in r²SCAN+rVV10 is typically 20 to 30% too narrow, by our tests."], "structure": {"cell": {"a": 8.517, "b": 4.915, "c": 8.534, "beta": 109.34}, "sites": [["Cs", "2m", 0.2467, 0, 0.7702], ["Cs", "2n", 0.2336, 0.5, 0.2255], ["H", "1a", 0, 0, 0], ["Br", "1f", 0, 0.5, 0.5], ["Br", "1g", 0.5, 0, 0.5], ["Cl", "1e", 0.5, 0.5, 0]], "relaxed_in": "r²SCAN+rVV10", "before_relaxation": {"source": "a calculated one from the Alexandria database", "space_group": "P2/m", "cell": {"a": 8.703, "b": 5.028, "c": 8.738, "beta": 109.3}, "sites": [["Cs", "2m", 0.2478, 0, 0.7673], ["Cs", "2n", 0.2365, 0.5, 0.229], ["H", "1a", 0, 0, 0], ["Br", "1f", 0, 0.5, 0.5], ["Br", "1g", 0.5, 0, 0.5], ["Cl", "1e", 0.5, 0.5, 0]]}}, "values": {"formation_energy_eV_per_atom": -1.644, "energy_above_hull_meV_per_atom": 46, "cohesive_energy_eV_per_atom": 2.86, "band_gap_eV": 3.6, "gap_is_direct": false, "least_direct_gap_eV": 3.68, "density_g_per_cm3": 3.59, "volume_Å3_per_atom": 42.13, "magnetic_order": "none", "dimensions_of_bonding": 3, "is_polar": false, "nearest_neighbours_Å": {"Cs–H": 3.32, "Cs–Cl": 3.43, "Cs–Br": 3.54}, "neighbours": {"Cs1": "1 H at 3.32 Å, 2 Cl at 3.43 Å and 3 Br (2 at 3.54 and 1 at 3.64 Å) [CsHCl₂Br₃ octahedron, uneven bonds, angles 86 to 94°]", "Cs2": "2 H at 3.34 Å, 1 Cl at 3.43 Å and 3 Br (1 at 3.54 and 2 at 3.63 Å) [CsH₂ClBr₃ octahedron, uneven bonds, angles 85 to 95°]", "H": "6 Cs (2 at 3.32 and 4 at 3.34 Å)", "Br1": "6 Cs at 3.54 Å", "Br2": "6 Cs (4 at 3.63 and 2 at 3.64 Å)", "Cl": "6 Cs at 3.43 Å"}, "lowest_mixture_of_other_formulas": [{"formula": "CsBr", "space_group": "Pm-3m", "share_of_atoms": 0.5, "formation_energy_eV_per_atom": -2.06, "structure_is_from": "the Materials Project"}, {"formula": "CsCl", "space_group": "Pm-3m", "share_of_atoms": 0.25, "formation_energy_eV_per_atom": -2.341, "structure_is_from": "the Materials Project"}, {"formula": "CsH", "space_group": "Pm-3m", "share_of_atoms": 0.25, "formation_energy_eV_per_atom": -0.3, "structure_is_from": "the Materials Project"}], "energy_above_that_mixture_meV_per_atom": 46}, "notes_on_the_results": {"notes": ["The CsH in the mixture lies 7 meV per atom below a measured form, which is in space group Fm-3m (COD 9008622).", "No moments survive from a start with parallel spins.", "The band gap is indirect, from the zone-boundary point k = (0.5, 0.5, 0) to Γ. The least direct gap lies at the zone-boundary point k = (0.5, 0.5, −0.5). Here k is in the reciprocal axes of the conventional cell."], "on_the_method": {"known_error": "On compounds with a large volume per atom in our tests, it missed measured formation enthalpies by 0.06 eV per atom and volumes by 1.7% on average. Its competing phases and elements may have used any of our builds. Put on one zero, their energies agreed within 0.13 meV per atom in nine of ten, but about one magnetic run in fifty ended in another state."}}, "run_times": {"relaxation_and_ground_state": ["The learned potential PET-MAD, first guess at the structure, which DFT may not use (8 atoms): 13 s on 4 vCPUs (AMD EPYC).", "r²SCAN+rVV10 single point (8 atoms, 32 k-points, spin-polarised): 18 s on 4 vCPUs (Intel Xeon).", "r²SCAN+rVV10 relaxation, 2 runs (8 atoms): 6 s (120 k-points, 2 steps) and 7 s (32 k-points, 5 steps) on 16 vCPUs (AMD EPYC).", "r²SCAN+rVV10 single point with band energies, 2 runs (8 atoms, 32 k-points): 4 s (bands at 52 k-points) and 7 s (bands at 69 k-points) on 16 vCPUs.", "Together these used 8.5 vCPU-minutes."]}}